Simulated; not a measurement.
{"formula": "Tl3Sc2PuS6", "space_group": "C2/m", "property": "band gap", "method": {"name": "HSE06, without phonons or spin–orbit coupling", "program": "dft", "known_error": "We have no test on such magnets, and in our tests on four magnetic dioxides of actinides HSE06 missed the measured gap by 0.3 eV on average."}, "notes": ["Whether the gap is direct is judged in the zone of the magnetic cell, which is twice as large as the crystal's primitive cell and folds its bands.", "Spin–orbit coupling, which is left out, splits a partly filled f shell, and may change this gap markedly.", "The remaining notes are on the crystal's structure and ground state.", "A partly filled 5f shell has several states in r²SCAN, and a calculation can end in one that is up to 0.1 eV per atom above the lowest, with another gap and another ranking of the magnetic orders.", "r²SCAN puts the filled 5f levels of plutonium too high and the empty ones too low, so the real gap may be much wider than r²SCAN's.", "r²SCAN can choose the wrong magnetic order, or give one to a crystal that really has none."], "caution": "The crystal's structure or ground state is in some doubt; see the notes after the results.", "structure": {"cell": {"a": 6.797, "b": 11.695, "c": 7.78, "beta": 106.75}, "sites": [["Tl", "2a", 0, 0, 0], ["Tl", "4g", 0, 0.3361, 0], ["Sc", "4h", 0, 0.1664, 0.5], ["Pu", "2d", 0, 0.5, 0.5], ["S", "4i", 0.211, 0, 0.6896], ["S", "8j", 0.2403, 0.3243, 0.6933]], "relaxed_in": "r²SCAN", "starting_structure": "a calculated one from the Alexandria database"}, "values": {"band_gap_eV": 1.76, "gap_type": "indirect", "least_direct_gap_eV": 1.83, "band_gap_with_spin_orbit_eV": null}, "ground_state": {"method": "r²SCAN", "program": "dft", "energy_above_hull_meV_per_atom": 11, "band_gap_eV": 0.92, "band_gap_with_spin_orbit_eV": 0.73, "magnetic_order": "antiferromagnetic", "kind_of_order_is_decided_in_this_method": false}, "notes_on_the_results": {"notes": ["HSE06 with spin–orbit coupling isn't set up here for magnets. The change that the coupling makes in r²SCAN would leave a gap of 1.57 eV, but what it does to this partly filled shell there needn't hold in HSE06.", "The remaining notes are on the crystal's structure and ground state.", "The ground state's moments on plutonium are the spins alone, without the orbital moments that spin–orbit coupling brings. The real moments on plutonium, and their order, may be quite different, or they may vanish.", "The magnetic order is undecided, since the lowest states are too close to rank with confidence.", "The gap depends on the order: in r²SCAN and on the same k-points, another state, with a net moment of 5.0 μB per formula unit, has a gap that is 0.12 eV narrower."]}, "run_times": {"this_property": ["HSE06 single point with band energies, 2 runs (24 atoms, 18 k-points, bands at 8 k-points, spin-polarised): 36 to 61 min each on 32 vCPUs (Intel Xeon).", "PBEsol+U single point, 2 runs (24 atoms, 6 k-points, spin-polarised): 27 s to 4.2 min each on 4 vCPUs (Intel Xeon).", "PBEsol+U search for the lowest filling of the orbitals (24 atoms, 6 k-points, spin-polarised, light settings): 6.8 min on 4 vCPUs (Intel Xeon).", "Together these used 52 vCPU-hours."]}}